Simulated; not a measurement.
{"formula": "Sn21O6(OH)14Cl16", "space_group": "R32", "property": "band gap under pressure", "method": {"name": "r²SCAN, from cells of slightly less and more volume with the shape and atoms relaxed, at 0 K", "program": "dft", "known_error": "In our tests of r²SCAN on nine mostly stiff crystals without moments, the gap's dE/d ln V was on average 1.0 eV from the measured one and its dE/dP 7 meV per GPa, though a soft crystal's error per GPa can be many times that."}, "notes": ["The slopes leave out spin–orbit coupling, which can change them.", "The remaining notes are on the crystal's structure and ground state.", "The gap in r²SCAN is typically 20 to 30% too narrow, by our tests."], "caution": "Some of these results are doubtful; see the notes after them.", "values": {"gap_slope_with_pressure_meV_per_GPa": null, "gap_slope_with_log_volume_eV": null, "least_direct_gap_slope_with_log_volume_eV": 0.2, "hydrostatic_bulk_modulus_GPa": 20.7}, "structure": {"cell": {"a": 10.11, "c": 43.993}, "sites": [["Sn", "6c", 0, 0, 0.0677], ["Sn", "6c", 0, 0, 0.3031], ["Sn", "6c", 0, 0, 0.4091], ["Sn", "9d", 0.2712, 0, 0], ["Sn", "18f", 0.0012, 0.7396, 0.7617], ["Sn", "18f", 0.0345, 0.2193, 0.1298], ["O", "6c", 0, 0, 0.1531], ["O", "18f", -0.0093, 0.1589, 0.6659], ["O", "18f", 0.0058, 0.8302, 0.5609], ["O", "18f", 0.0179, 0.851, 0.8967], ["H", "6c", 0, 0, 0.1751], ["H", "18f", 0.0165, 0.8607, 0.4601], ["H", "18f", 0.0983, 0.2026, 0.3472], ["Cl", "3b", 0, 0, 0.5], ["Cl", "9e", 0.632, 0, 0.5], ["Cl", "18f", 0.0016, 0.6706, 0.6266], ["Cl", "18f", 0.0058, 0.3426, 0.6011]], "relaxed_in": "r²SCAN", "starting_structure": "a calculated one from the Materials Project"}, "ground_state": {"method": "r²SCAN", "program": "dft", "energy_above_hull_meV_per_atom": 0, "band_gap_eV": 3.46, "band_gap_with_spin_orbit_eV": 3.4, "magnetic_order": "none"}, "notes_on_the_results": {"notes": ["With 2% less and more volume (steps of 0.02 in ln V), and the shape and atoms relaxed, the pressure changes by +0.44 and −0.39 GPa, which is a bulk modulus of 20.7 GPa. Each 1% of volume changes a by 0.38% and c by 0.23%.", "The r²SCAN gap changes by −6 meV when squeezed and by −3 meV when stretched. Those make no single slope, as the bottom of the conduction bands moves to another k-point when stretched. The squeezed side alone gives a dE/d ln V of 0.28 eV and the stretched side −0.13, and neither counts as a result.", "The least direct gap changes by −6 meV when squeezed and by +2 meV when stretched, so its dE/d ln V is 0.20 eV and its dE/dP is −9.8 meV per GPa. The two sides differ, so that slope is rough.", "Its elastic constants didn't settle whether the structure is mechanically stable, and these results are for it with its symmetry kept.", "A slope of under 1 eV in the volume is within the method's error, so even its sign is unsure."]}, "run_times": {"this_property": ["r²SCAN relaxation in a fixed cell, 5 runs (71 atoms, 32 k-points): from 21 s (1 step) to 2.5 min (8 steps) on 16 vCPUs, summing to 5.8 min.", "r²SCAN single point with band energies, 3 runs (71 atoms, 16 k-points): from 54 s (bands at 24 k-points) to 78 s (bands at 25 k-points) on 16 vCPUs (Intel Xeon), summing to 3.1 min.", "Together these used 2.4 vCPU-hours."]}}